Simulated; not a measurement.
{"formula": "Fe2PaWO8", "space_group": "I-4m2", "property": "orbital make-up of the electronic states", "method": {"name": "r²SCAN+U (U = 2.5 eV on Fe and 3 eV on W), with Löwdin's projections of the states", "program": "our DFT code", "known_error": "In our tests on eleven compounds of Cr to Ni, VASP's U, which acts on other orbitals than our DFT code's, gave the d states 1 to 9 points more of the valence edge, in one made the lowest empty state another band's, and moved the d states' centre up by up to 0.4 eV and the anion's p down by up to 0.6 in the five where those were compared, while another choice of orbitals often changes a share by 10 to 60% of itself."}, "notes": ["Our DFT code projects the states on free atoms' orbitals, made orthogonal by Löwdin's method, and our own script averages over energy, so counts and shares are approximate.", "A shell's centre is the mean energy of the middle 80% of its filled states, over all its element's atoms, and its marks are the means around their 10% and 90% points. Its count includes its share of the bonds, so a formally empty shell has one too.", "What a shell has below the lowest energy that is counted, as in the 2s bands of N, O and F, is left out, so its count can be short.", "Energies are from the valence-band top, and states are counted down to −12 eV. A shell may have gaps between its marks, so its centre is a mean and needn't be a level. Weight in a distant band can pull a mark far out, and the centre too.", "The U lowers the filled states of the shell that it acts on and raises the empty ones, so these figures depend on its size.", "In reality the 5f states of Pa are much changed by spin–orbit coupling and by correlation, which are left out, so their figures are only a rough guide.", "The shares of the highest filled and the lowest empty state are means over any states that are degenerate with them. Those within 0.3 eV can differ, since a flatter band nearby can outweigh that state.", "The rest of the states lies in shells that aren't named, such as most elements' outer s, or in no orbital, as between the atoms. Most metals' empty p shells aren't projected on, so their neighbours' counts and shares take in part of that weight.", "The d shell of Pa is wide enough to take in part of the neighbours' states, so its weight in the filled states can be too high.", "These states are calculated without spin–orbit coupling, which would split W 5d.", "The remaining notes are on the crystal's structure and ground state.", "Few compounds of Pa have been made, so a missing competing phase is likelier than usual.", "In our tests on oxides, the gap in r²SCAN with a U missed measured ones by 0.5 eV on average, and was about as often too wide as too narrow.", "r²SCAN+U can choose the wrong magnetic order, or give one to a crystal that really has none."], "caution": "The crystal's structure or ground state is in some doubt; see the notes after the results.", "values": {"filled_shells": {"Fe 3d": {"electrons_per_atom": 5.9, "centre_eV": -4.87, "lower_mark_eV": -8.1, "upper_mark_eV": -1.0}, "Pa 6d": {"electrons_per_atom": 1.5, "centre_eV": -4.89, "lower_mark_eV": -6.8, "upper_mark_eV": -2.5}, "Pa 5f": {"electrons_per_atom": 1.5, "centre_eV": -3.01, "lower_mark_eV": -5.6, "upper_mark_eV": -1.1}, "W 5d": {"electrons_per_atom": 2.9, "centre_eV": -5.84, "lower_mark_eV": -7.5, "upper_mark_eV": -3.5}, "O 2p": {"electrons_per_atom": 4.9, "centre_eV": -3.93, "lower_mark_eV": -6.7, "upper_mark_eV": -1.8}}, "shares_within_0.3_eV_of_the_valence_band_top_percent": {"Fe 3d": 85, "O 2p": 11, "W 5d": 1, "Pa 5f": 1, "the rest": 2}, "shares_within_0.3_eV_of_the_conduction_band_bottom_percent": {"Fe 3d": 45, "W 5d": 35, "O 2p": 12, "Pa 6d": 2, "Pa 5f": 1, "the rest": 5}, "shares_of_the_highest_filled_state_percent": {"Fe 3d": 84, "O 2p": 12, "W 5d": 1, "the rest": 2}, "shares_of_the_lowest_empty_state_percent": {"Fe 3d": 56, "W 5d": 32, "O 2p": 8, "Pa 6d": 1, "Pa 5f": 1, "the rest": 1}}, "structure": {"cell": {"a": 6.565, "c": 6.779}, "sites": [["Fe", "2a", 0, 0, 0], ["Fe", "2c", 0, 0.5, 0.25], ["Pa", "2b", 0, 0, 0.5], ["W", "2d", 0, 0.5, 0.75], ["O", "8i", 0.2072, 0, 0.1872], ["O", "8i", 0.3237, 0, 0.5149]], "relaxed_in": "r²SCAN+U (U = 2.5 eV on Fe and 3 eV on W)", "starting_structure": "a calculated one from the Alexandria database"}, "ground_state": {"method": "r²SCAN+U", "program": "our DFT code", "energy_above_hull_meV_per_atom": 217, "magnetic_order": "antiferromagnetic"}, "notes_on_the_results": {"notes": ["The remaining notes are on the crystal's structure and ground state.", "In rougher runs, whose k-points may differ, another magnetic order lies only 2.7 meV per Fe above the one that is given, and has a gap in r²SCAN+U that is about 0.3 eV narrower.", "The electrons with a U may settle in several states, and this is the lowest that a search found in this cell."]}, "run_times": {"this_property": ["Our DFT code, r²SCAN+U single point with density of states (24 atoms, 108 k-points, 726-point k-mesh for the density of states, spin-polarised): 15 min on 16 vCPUs (Intel Xeon)."]}}